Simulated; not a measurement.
{"formula": "Sr2TaO3N", "space_group": "Cmcm", "property": "lattice thermal conductivity", "of": {"temperature_K": 300}, "method": {"name": "harmonic phonons by finite displacements in r²SCAN", "program": "Our DFT code for the forces and phonopy 4.13 for the interpolation, with our own scripts for the force constants and sums", "known_error": "In our tests of r²SCAN, 11 of 136 crystals with a measured structure had an imaginary mode, and in 7 crystals whose lowest mode was at 20i to 73i cm⁻¹, VASP's lay within 9 cm⁻¹ of it."}, "notes": ["The values leave out spin–orbit coupling.", "The remaining notes are on the crystal's structure and ground state.", "The gap in r²SCAN is typically 20 to 30% too narrow, by our tests."], "caution": "Some of these results are doubtful; see the notes after them.", "values": {"conductivity_W_per_m_K": null}, "structure": {"cell": {"a": 12.502, "b": 5.778, "c": 5.718}, "sites": [["Sr", "8g", 0.1444, 0.2299, 0.25], ["Ta", "4c", 0, 0.7319, 0.25], ["O", "4a", 0, 0, 0], ["O", "8g", 0.1604, 0.775, 0.25], ["N", "4b", 0, 0.5, 0]], "relaxed_in": "r²SCAN", "starting_structure": "a calculated one from the Open Quantum Materials Database"}, "ground_state": {"method": "r²SCAN", "program": "our DFT code", "energy_above_hull_meV_per_atom": 0, "magnetic_order": "none"}, "notes_on_the_results": {"notes": ["No conductivity was calculated, since the Boltzmann equation needs every phonon to be real.", "There are imaginary modes at 1 of the 6 wavevectors that were calculated. The lowest calculated mode is 62i cm⁻¹ at Γ. It has 68% of its kinetic energy on O and 23% on Sr. O moves furthest. So the crystal would distort at 0 K, unless zero-point motion prevents it. Heat can make such a structure stable, which harmonic phonons can't show."]}, "run_times": {"this_property": ["Our DFT code, r²SCAN single point (14 atoms, 128 k-points): 16 s on 4 vCPUs (AMD EPYC).", "Our DFT code, r²SCAN single point, 63 runs: from 8 s (14 atoms, 128 k-points) to 29 s (28 atoms, 64 k-points) on 16 vCPUs (AMD EPYC), summing to 18 min.", "Our DFT code, r²SCAN DFPT permittivity and Born charges with their ground state (14 atoms, 120 k-points, further k-points of its own for the field's response): 37 s on 16 vCPUs (AMD EPYC).", "phonopy, phonon spectrum and thermal properties from given force constants (14 atoms): 3 s on 4 vCPUs (AMD EPYC).", "phonopy, phonon density of states from given force constants (14 atoms): 2 s on 4 vCPUs (AMD EPYC).", "Together these used 5.0 vCPU-hours."]}}